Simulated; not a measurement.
{"formula": "Sn3GeO8", "space_group": "Immm", "property": "point defect", "of": {"defect": "Sn on Ge's site"}, "method": {"name": "r²SCAN supercell at one k-point, searched from several starting structures in PBEsol, corrected for its size, and set against HSE06's band edges, with the energies of the states that are stable or nearly so from a larger supercell of 252 atoms", "program": "VASP 6.6.1, with our DFT code for the band edges and the permittivity, and pydefect 0.10.1 for the correction", "known_error": "This sort of defect wasn't checked systematically, but donors' levels deeper than 0.1 eV were 0.4 eV from measured ones on average, and anion vacancies' 0.6 eV; formation energies were 0.5 eV off for Schottky and Frenkel pairs, nearly all in halides, and a like calculation of neutral oxygen vacancies was 0.8 eV off; those tests had no larger supercell."}, "notes": ["Charges from +2 to −2 were calculated, in a supercell of 96 atoms whose images lie 11.2 Å apart. There, at one mean-value k-point, away from Γ, VASP relaxed 19 defect structures with PBEsol, and then, with r²SCAN, the best at each charge that the defect held. A relaxation stops, often at its first step in the second functional, once it is predicted to gain under 4 meV more in the first or 8 meV in the second, and that gain is counted. One that runs out of steps may have up to 50 meV left. The size correction (after Kumagai and Oba) uses a static permittivity of 10.2 to 13.8 by axis.", "O₂ is taken as no richer than at 1000 K and 1 bar, and all else is at 0 K.", "An electron that might trap itself beside it wasn't sought. Only the nearest neighbours are listed, so longer bonds may be left out. HSE06 often makes so wide a gap too narrow, by a few tenths of an eV or, in the widest, by over 2 eV, so levels may lie further from one edge or both than is given, and one just inside the true gap may be missed. The edges' error also passes into the formation energies of charged states, and of those with a shallow or localised carrier.", "The remaining notes are on the crystal's structure and ground state.", "The gap of an oxide of Zn, Cd, In or tetravalent Sn in r²SCAN is often half the real one."], "caution": "Some of these results are doubtful; see the notes after them.", "structure": {"cell": {"a": 6.239, "b": 6.609, "c": 6.627}, "sites": [["Sn", "2a", 0, 0, 0], ["Sn", "4f", 0.2494, 0.5, 0], ["Ge", "2b", 0, 0.5, 0.5], ["O", "4g", 0, 0.3028, 0], ["O", "4h", 0, 0.2028, 0.5], ["O", "8m", 0.2675, 0, 0.1874]], "relaxed_in": "r²SCAN", "starting_structure": "an ordered model of a disordered alloy, made by putting other elements into a structure from the Materials Project or the Crystallography Open Database and relaxing it with the learned potential PET-OMat"}, "values": {"host_band_gap_eV": 2.88, "stable_charges": [0], "transition_levels": [], "formation_energy_with_fermi_level_at_valence_band_top_eV": {"0": -0.24}, "formation_energy_with_fermi_level_in_mid_gap_eV": -0.24, "growth_for_these_energies": {"favours_the_defect": "most", "chemical_potentials_from_elements_at_0_K_eV": {"Sn": -0.15, "Ge": 0.0}, "in_equilibrium_with": ["the phases into which the crystal would decompose, in its place", "solid SnO₂ from the Materials Project"]}}, "ground_state": {"method": "r²SCAN", "program": "our DFT code", "energy_above_hull_meV_per_atom": 35, "magnetic_order": "none"}, "notes_on_the_results": {"notes": ["Its formation energy is below zero at every Fermi level, so either the crystal takes up this defect in bulk, or a competing phase that would limit it isn't listed.", "Aligned by the mean electrostatic potential, HSE06's valence-band top lies 0.90 eV below r²SCAN's, and its conduction-band bottom 0.19 eV above r²SCAN's, whose gap is 1.78 eV with the supercell's settings. These values leave out spin–orbit coupling, which hardly changes the ground state's gap. Unless it is said below, a deep level stays put while those edges move, so its depth changes by that edge's shift.", "With r²SCAN, VASP also relaxed the states that are stable or nearly so in a larger supercell, of 252 atoms whose images lie 14.6 Å apart, and corrected them likewise. That changed their energies by −0.04 eV at +1 with the hole trapped and −0.03 eV at 0. The results include those changes, while the structures and any other state's energy are the first cell's. Counting from the valence-band top, the first cell alone gave (+1/0) at 0.11 eV. Not all of that is settled.", "At a charge of 0, it has 6 O at 2.05 Å, where Ge had 6 O at 1.91 to 1.96 Å. At a charge of +1 the defect has the localised hole. 74% of its orbital is on one O. The O's 3 bonds to Sn, of 2.05 Å, lengthen by between 0.09 and 0.12 Å.", "These energies put the crystal 35 meV per atom above its competing phases of other formulas, so it is taken as level with them, which narrows the chemical potentials' range or fixes them.", "These further numbers aren't settled. The distortion that traps the hole costs 0.95 eV, so that its light would peak at 1.80 eV.", "A hole traps itself beside it by 0.12 eV, and in the perfect crystal by 0.24 eV, so the defect hardly binds it, and the energy and levels at a charge of +1 aren't counted.", "These numbers aren't settled, and are only for information. With the Fermi level at the valence-band top, the formation energy came out at 1.23 eV at a charge of +2 and −0.37 eV at +1. A localised carrier's energy is from an orbital of the distorted cell without it, and moves with its band edge from r²SCAN to HSE06. Counted from the valence-band top, the runs put the level (+1/0) at 0.12 eV."]}, "run_times": {"this_property": ["Our DFT code, r²SCAN single point (12 atoms, 4×4×4 k-mesh): 4 s on 4 vCPUs (AMD EPYC).", "Our DFT code, HSE06 single point (12 atoms, 4×4×4 k-mesh): 16 s on 16 vCPUs (AMD EPYC).", "Our DFT code, r²SCAN single point with band energies (12 atoms, 5×5×5 k-mesh, bands at 4 k-points): 7 s on 4 vCPUs (AMD EPYC).", "Our DFT code, r²SCAN DFPT Γ-point phonons, permittivity and Born charges with their ground state (12 atoms, 108 k-points, further k-points of its own for the field's response): 29 s on 16 vCPUs (AMD EPYC).", "pydefect, finite-size charge corrections, 23 runs: 2 to 5 s each on 4 vCPUs, summing to 59 s.", "Its runs, timed or not, include those on the perfect crystal, and any on an element, but not those behind its hull of competing phases."]}}